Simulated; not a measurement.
{"formula": "VZn", "space_group": "Cmme", "property": "relaxed structure and formation energy", "method": {"name": "r²SCAN", "program": "dft", "known_error": "On alloys and other crystals with few anions or none in our tests, it missed measured formation enthalpies by 0.05 eV per atom and volumes by 1.5% on average. Its competing phases and elements may have used any of our builds. Put on one zero, their energies agreed within 0.13 meV per atom in nine of ten, but about one magnetic run in fifty ended in another state."}, "notes": ["A learned potential took the relaxation's first steps, and DFT finished it. No distortion of lower symmetry was looked for, except any that an order of spins or orbitals brings, so the crystal may be unstable against one.", "In our tests the cohesive energies of 22 transition metals missed by 0.4 eV per atom on average, and a compound carries its elements' errors in proportion.", "The states at the Fermi level are averaged over about 0.1 eV.", "The formation energy is relative to bcc V and hcp Zn.", "Our list of phases has no other structure of this formula, so none was compared."], "values": {"formation_energy_eV_per_atom": -0.07, "energy_above_hull_meV_per_atom": 42, "cohesive_energy_eV_per_atom": 3.14, "band_gap_eV": 0.0, "states_at_fermi_level_per_eV_per_atom": 0.49, "unenhanced_sommerfeld_coefficient_mJ_per_K2_per_mol_of_atoms": 1.16, "density_g_per_cm3": 7.16, "volume_Å3_per_atom": 13.49, "magnetic_order": "none", "dimensions_of_bonding": 3, "is_polar": false, "nearest_neighbours_Å": {"V–V": 2.57, "Zn–Zn": 2.57}, "neighbours": {"V": "10 V (6 at 2.57, 2 at 2.86 and 2 at 3.18 Å) and 4 Zn (2 at 2.66 and 2 at 2.93 Å)", "Zn": "8 Zn (4 at 2.57, 2 at 2.66 and 2 at 2.93 Å) and 4 V (2 at 2.66 and 2 at 2.93 Å)"}, "lowest_mixture_of_other_formulas": [{"formula": "V2Zn3", "space_group": "I4/mmm", "share_of_atoms": 0.833, "formation_energy_eV_per_atom": -0.134, "structure_is_from": "Alexandria"}, {"formula": "V", "share_of_atoms": 0.167}], "energy_above_that_mixture_meV_per_atom": 42}, "structure": {"cell": {"a": 3.181, "b": 4.032, "c": 8.411}, "sites": [["V", "4g", 0, 0.25, 0.1203], ["Zn", "4g", 0, 0.25, 0.6266]], "relaxed_in": "r²SCAN", "before_relaxation": {"source": "a calculated one from the Alexandria database", "space_group": "Cmme", "cell": {"a": 3.202, "b": 4.079, "c": 8.507}, "sites": [["V", "4g", 0, 0.25, 0.1191], ["Zn", "4g", 0, 0.25, 0.6285]]}}, "notes_on_the_results": {"notes": ["The hull is built from a list of measured and predicted phases of these elements, in the same method. Most of those were relaxed by a learned potential and then loosely by DFT, which in a few left the potential's cell as it was. Where a further search of such a phase's structure and magnetic order ended lower and lowers the hull, that result counts.", "The relaxed crystal is itself among the listed phases, one from Alexandria.", "No lower state came from starting with parallel or opposed spins."]}, "run_times": {"relaxation_and_ground_state": ["The learned potential PET-OMat, first guess at the structure, which DFT may not use (4 atoms): 8 s on 4 vCPUs (AMD EPYC).", "r²SCAN single point, 10 runs: from 6 s (4 atoms, 864 k-points, light settings) to 21 s (8 atoms, 432 k-points, spin-polarised, light settings) on 4 vCPUs (AMD EPYC), summing to 2.0 min.", "r²SCAN single point (8 atoms, 432 k-points, spin-polarised, light settings): 20 s on 16 vCPUs (Intel Xeon).", "r²SCAN relaxation (4 atoms, 784 k-points, 7 steps): 14 s on 4 vCPUs (AMD EPYC).", "r²SCAN relaxation (4 atoms, 4,056 k-points, 7 steps): 18 s on 16 vCPUs (AMD EPYC).", "r²SCAN single point with band energies (4 atoms, 864 k-points, bands at 659 k-points): 18 s on 4 vCPUs (AMD EPYC).", "Together these used 21 vCPU-minutes."]}}